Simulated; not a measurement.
{"formula": "NdIrGe2", "space_group": "Immm", "property": "plasma frequency and Fermi velocity", "method": {"name": "r²SCAN", "program": "Our DFT code and BoltzTraP2 26.3.1", "known_error": "In our tests on 28 metals, its plasma frequencies missed the measured ones by 13% in the median and were mostly too high, most of all in the magnets Fe and FeSn, at 1.7 and 2.6 times the measured."}, "notes": ["BoltzTraP2 interpolated the bands from 793 irreducible k-points. The sums over the Fermi surface are at 300 K, without spin–orbit coupling. The plasma frequency is Drude's, unscreened. All electrons are taken to have one mean free path λ, which isn't calculated. Correlations that make electrons heavier are left out.", "The remaining notes are on the crystal's structure and ground state.", "Nd is calculated as trivalent, with its 4f electrons held in the core, so their moment and levels are left out. Its PAW file is pslibrary's, regenerated with an added f projector that was set by agreement with VASP.", "The ground state's values with spin–orbit coupling are our DFT code's without it, plus the changes that VASP finds in r²SCAN, since our DFT code can't add it with our PAW files that hold 4f electrons in the core."], "caution": "The crystal's structure or ground state is in some doubt; see the notes after the results.", "values": {"plasma_frequency_eV": 3.07, "rms_fermi_velocity_1e5_m_per_s": 4.53, "resistivity_times_mean_free_path_1e-16_ohm_m2": 25.8, "lowest_plasma_frequency_eV": 2.14, "highest_plasma_frequency_eV": 4.34, "resistivity_times_mean_free_path_along_best_axis_1e-16_ohm_m2": 13.5, "resistivity_times_mean_free_path_along_worst_axis_1e-16_ohm_m2": 47.8}, "structure": {"cell": {"a": 4.374, "b": 8.95, "c": 16.222}, "sites": [["Nd", "4g", 0, 0.241, 0], ["Nd", "4i", 0, 0, 0.2068], ["Ir", "8l", 0, 0.2469, 0.3536], ["Ge", "4i", 0, 0, 0.4218], ["Ge", "4j", 0.5, 0, 0.0773], ["Ge", "8l", 0, 0.3447, 0.1992]], "relaxed_in": "r²SCAN", "starting_structure": "a calculated one from the Materials Project"}, "ground_state": {"method": "r²SCAN", "program": "our DFT code", "energy_above_hull_meV_per_atom": 0, "magnetic_order_without_4f_moments": "none"}, "notes_on_the_results": {"notes": ["The plasma frequency is 4.34 eV along a, 2.20 along c and 2.14 along b, with a root mean square of 3.07. On their own k-mesh, these sums have 0.35 states per eV and atom at the Fermi level.", "The resistivity times λ is 13.5 × 10⁻¹⁶ Ω m² along a, 47.2 along b and 47.8 along c, with a harmonic mean of 25.8.", "The remaining notes are on the crystal's structure and ground state.", "Learned potentials relaxed some other structures of this formula and put them higher, and DFT didn't calculate them, so one may still be lower."]}, "run_times": {"this_property": ["Our DFT code, r²SCAN single point with band energies, 7 runs (16 atoms, 135 k-points): from 17 s (bands at 60 k-points) to 57 s (bands at 320 k-points) on 16 vCPUs (AMD EPYC), summing to 4.7 min.", "BoltzTraP2, band interpolation and Boltzmann transport, 4 runs (16 atoms, 7 bands): from 4 s (60 irreducible k-points) to 8 s (793 irreducible k-points) on 4 vCPUs (AMD EPYC), summing to 25 s.", "Together these used 77 vCPU-minutes."]}}